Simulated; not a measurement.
{"formula": "Na2Se2", "space_group": "P6_3/mmc", "property": "Seebeck coefficient against doping and temperature", "of": {"carriers": "electrons"}, "method": {"name": "Boltzmann equation at a constant relaxation time, on HSE06's bands with spin–orbit coupling, as our own script fitted them to its levels and r²SCAN's", "program": "The DFT code and BoltzTraP2 26.3.1", "known_error": "In our tests on 16 doped crystals with gaps under 1 eV in r²SCAN, it missed 66 measured coefficients by 20 μV/K in the median, and nine in ten by under 70. Our checks add no k-points between the lines that a note describes, so a value can occasionally be off by several times what they show, above all where many bands cross near an edge, as in a supercell."}, "notes": ["Each mass is that of one parabolic band with as many electrons and the same conductivity or Seebeck coefficient.", "The values without an axis are for grains of all orientations side by side.", "While one sign of carrier conducts, the coefficient depends on how the relaxation time changes with energy, and not on its length. The second set of values has scattering in proportion to the density of states, which in doped crystals missed measurements by more, nearly always falling short, and sometimes had the wrong sign.", "The highest power factor is sought among the dopings of 10¹⁷ to 10²¹ per cm³ that give the coefficient the carriers' own sign, and leave the Fermi level within 0.5 eV of the gap.", "Doping only moves the Fermi level in the static crystal's bands, which is crude at 10²¹ per cm³. Phonon drag and polarons are left out, and whether the crystal can be so doped or so heated isn't calculated."], "caution": "Some of these results are doubtful; see the notes after them.", "values": {"net_doping_per_cm3": [1e+18, 1e+19, 1e+20, 1e+21], "seebeck_coefficient_microvolt_per_K": {"300 K": [-366, -180, -57, null], "600 K": [-462, -268, -108, null], "900 K": [-522, -326, -152, null]}, "seebeck_coefficient_with_scattering_by_density_of_states_microvolt_per_K": {"300 K": [-314, -133, -25, null], "600 K": [-402, -210, -57, null], "900 K": [-456, -260, -89, null]}, "seebeck_coefficient_by_axis_microvolt_per_K": {"a": {"300 K": [-363, -178, -54, null], "600 K": [-457, -264, -103, null], "900 K": [-514, -319, -144, null]}, "c": {"300 K": [-369, -183, -60, null], "600 K": [-467, -274, -114, null], "900 K": [-529, -334, -160, null]}}, "conductivity_over_relaxation_time_1e18_per_ohm_m_s": {"300 K": [0.074, 0.72, 6.0, null], "600 K": [0.067, 0.66, 5.8, null], "900 K": [0.061, 0.6, 5.4, null]}, "conductivity_over_relaxation_time_by_axis_1e18_per_ohm_m_s": {"a": {"300 K": [0.06, 0.58, 4.6, null], "600 K": [0.052, 0.51, 4.3, null], "900 K": [0.046, 0.46, 4.0, null]}, "c": {"300 K": [0.1, 1.0, 9.0, null], "600 K": [0.096, 0.95, 8.7, null], "900 K": [0.089, 0.89, 8.3, null]}}, "undoped_seebeck_coefficient_microvolt_per_K": {"600 K": -624, "900 K": -424}, "undoped_seebeck_coefficient_with_scattering_by_density_of_states_microvolt_per_K": {"600 K": -1016, "900 K": -710}, "undoped_seebeck_coefficient_by_axis_microvolt_per_K": {"a": {"600 K": -620, "900 K": -456}, "c": {"600 K": -629, "900 K": -393}}, "undoped_conductivity_over_relaxation_time_1e18_per_ohm_m_s": {"600 K": 1.6e-05, "900 K": 0.002}, "undoped_conductivity_over_relaxation_time_by_axis_1e18_per_ohm_m_s": {"a": {"600 K": 1.2e-05, "900 K": 0.0015}, "c": {"600 K": 2.2e-05, "900 K": 0.003}}, "undoped_carriers_of_each_sign_per_cm3": {"600 K": 180000000000000.0, "900 K": 2.5e+16}, "fermi_level_above_the_conduction_band_bottom_eV": {"300 K": [-0.04, 0.03, 0.18, null], "600 K": [-0.15, -0.02, 0.17, null], "900 K": [-0.28, -0.09, 0.14, null]}, "conductivity_mass_in_electron_masses": {"300 K": [0.38, 0.39, 0.47, null], "600 K": [0.42, 0.43, 0.49, null], "900 K": [0.46, 0.47, 0.52, null]}, "seebeck_mass_in_electron_masses": {"300 K": [0.37, 0.37, 0.41, null], "600 K": [0.39, 0.39, 0.43, null], "900 K": [0.42, 0.42, 0.45, null]}, "highest_power_factor_over_relaxation_time_1e10_W_per_m_K2_s": {"300 K": 2.5, "600 K": 6.9, "900 K": 13}, "doping_at_that_power_factor_per_cm3": {"300 K": 2e+19, "600 K": 7e+19, "900 K": 2e+20}, "seebeck_coefficient_at_that_power_factor_microvolt_per_K": {"300 K": -133, "600 K": -132, "900 K": -127}, "gap_of_these_bands_eV": 1.27}, "structure": {"cell": {"a": 4.626, "c": 10.668}, "sites": [["Na", "2a", 0, 0, 0], ["Na", "2c", "1/3", "2/3", 0.25], ["Se", "4f", "1/3", "2/3", 0.6354]], "relaxed_in": "r²SCAN+rVV10", "starting_structure": "a calculated one from the Materials Project"}, "ground_state": {"method": "r²SCAN+rVV10", "program": "dft", "energy_above_hull_meV_per_atom": 0, "magnetic_order": "none"}, "notes_on_the_results": {"notes": ["The bands are r²SCAN's, corrected by a fit to HSE06's own levels at 38 k-points. Near the edges the fit misses a point that is left out of it by about 1 meV, on average.", "The bands have a gap of 1.27 eV, against a gap of 0.71 eV in r²SCAN with spin–orbit coupling.", "Within 0.3 eV of their bottom, the conduction bands have minima at Γ (one valley).", "The sums count the calculated bands' states within 1.2 eV of the band edges, with BoltzTraP2's limit on the Fermi function's argument (fd._FD_XMAX) set to 60. For the second set, our script finds the mean squared velocity at each energy in bins of 0.005 meV, on up to eight randomly shifted k-meshes.", "BoltzTraP2 interpolated the bands from 189 k-points that symmetry leaves distinct, and misses further points near the edges by about 1 meV. The crystal's lattice planes lie up to 10.7 Å apart, so each k-point near a band edge was put on a line of 16 across the zone, at right angles to those planes. As a check, the sums were repeated with lines of half as many, and with a Fourier series that is smoother from one line to the next, each time with other random shifts. That changes the given tables of Seebeck coefficients and conductivities by 2% or less, with a coefficient's size taken as at least 86 μV/K and at most 500.", "The undoped values hang on the gap, and the coefficient above all on the assumption that electrons and holes have the same relaxation time. At 600 and 900 K they hold only for a perfect crystal, since a real one's defects can outnumber so few carriers. At 300 K so few carriers cross the gap that they aren't given.", "A null Seebeck coefficient at one doping is where the Fermi level would lie over 0.5 eV beyond the gap, which wasn't calculated.", "The remaining notes are on the crystal's structure and ground state.", "Only estimates put some other structures of this formula higher, so one may still be lower. They rest partly on a stored DFT result in the DFT code's r²SCAN, shifted by a fit to the scale of the DFT code's r²SCAN+rVV10, and partly on a structure that a learned potential relaxed, and DFT didn't.", "At its size, the gap in r²SCAN+rVV10 is typically 20 to 40% too narrow, by our tests, and can be under half the real one."]}, "run_times": {"this_property": ["r²SCAN single point, 2 runs (8 atoms): 5 s (75 k-points) and 6 s (256 k-points) on 4 vCPUs (AMD EPYC).", "r²SCAN single point with band energies, 2 runs (8 atoms, 147 k-points): 6 s (bands at 3 k-points) and 8 s (bands at 71 k-points) on 4 vCPUs (AMD EPYC).", "r²SCAN+SOC single point with band energies, 4 runs (8 atoms, 147 k-points): from 8 s (bands at 7 k-points) to 13 s (bands at 44 k-points) on 16 vCPUs (AMD EPYC), summing to 42 s.", "r²SCAN+SOC single point with band energies (8 atoms, 147 k-points, bands at 3 k-points): 14 s on 4 vCPUs (AMD EPYC).", "Gaussian-process model of a hybrid's correction to the bands, 3 runs: 1 to 2 s each on 4 vCPUs (AMD EPYC), summing to 5 s.", "HSE06+SOC single point with band energies, 2 runs (8 atoms, 32 k-points, light settings): 1.7 min (bands at 12 k-points) and 2.5 min (bands at 18 k-points) on 16 vCPUs (AMD EPYC).", "r²SCAN+SOC single point with band energies (8 atoms, 147 k-points, bands at 135 k-points): 31 s on 16 vCPUs (Intel Xeon).", "BoltzTraP2, band interpolation and Boltzmann transport, 3 runs (8 atoms, 6 bands): from 14 s (189 irreducible k-points) to 17 s (129 irreducible k-points) on 4 vCPUs (AMD EPYC), summing to 47 s.", "BoltzTraP2, band interpolation and search for valleys (8 atoms, 6 bands, 60 irreducible k-points): 4 s on 4 vCPUs (AMD EPYC).", "Together these used 92 vCPU-minutes."]}}